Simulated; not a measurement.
{"formula": "LaRhZn11", "space_group": "C2/m", "property": "electric field gradients and quadrupole couplings", "method": {"name": "r²SCAN", "program": "dft", "known_error": "In our tests on 74 crystals, 83 quadrupole couplings of various elements lay typically 10% from the measured ones, and within 25% four times in five, though small ones can be far off."}, "notes": ["The gradients are for atoms at rest. Vzz is the tensor's principal value of largest size. A coupling is the size of eQVzz/h, for the isotope's tabulated quadrupole moment Q (Stone, IAEA, INDC(NDS)-0833, 2021). A site's number counts its element's sites in the structure's order.", "At Rh, Zn1, Zn2, Zn3 and Zn4, a coarser mesh of k-points may change the gradient by up to a quarter, or by 0.04 × 10²¹ V/m² where it is small."], "caution": "Some of these results are doubtful; see the notes after them.", "structure": {"cell": {"a": 5.06, "b": 12.727, "c": 6.824, "beta": 111.38}, "sites": [["La", "2a", 0, 0, 0], ["Rh", "2c", 0, 0, 0.5], ["Zn", "2d", 0, 0.5, 0.5], ["Zn", "4e", 0.25, 0.25, 0], ["Zn", "8j", 0.1153, 0.386, 0.2283], ["Zn", "8j", 0.1605, 0.176, 0.3594]], "relaxed_in": "r²SCAN", "starting_structure": "a calculated one from the Alexandria database"}, "values": {"sites": {"La": {"Vzz_1e21_V_per_m2": -9.59, "asymmetry": 0.84, "Vzz_axis": "towards a neighbouring Rh", "isotope": "139La", "quadrupole_coupling_size_MHz": 47.8, "highest_NQR_line_MHz": 9.46}, "Rh": {"Vzz_1e21_V_per_m2": -1.57, "asymmetry": 0.05}, "Zn1": {"Vzz_1e21_V_per_m2": -7.23, "asymmetry": 0.52, "isotope": "67Zn", "quadrupole_coupling_size_MHz": 21.3, "highest_NQR_line_MHz": 6.11}, "Zn2": {"Vzz_1e21_V_per_m2": -1.58, "asymmetry": 0.58, "isotope": "67Zn", "quadrupole_coupling_size_MHz": 4.67, "highest_NQR_line_MHz": 1.33}, "Zn3": {"Vzz_1e21_V_per_m2": -3.95, "asymmetry": 0.54, "isotope": "67Zn", "quadrupole_coupling_size_MHz": 11.7, "highest_NQR_line_MHz": 3.33}, "Zn4": {"Vzz_1e21_V_per_m2": 3.88, "asymmetry": 0.8, "isotope": "67Zn", "quadrupole_coupling_size_MHz": 11.4, "highest_NQR_line_MHz": 3.13}}}, "ground_state": {"method": "r²SCAN", "program": "dft", "energy_above_hull_meV_per_atom": 43, "magnetic_order": "none"}, "notes_on_the_results": {"notes": ["Where the asymmetry is near 1, Vzz's sign and axis say little."]}, "run_times": {"this_property": ["r²SCAN single point with electric field gradients, 2 runs (13 atoms): 19 s (450 k-points) and 31 s (900 k-points) on 16 vCPUs (AMD EPYC)."]}}